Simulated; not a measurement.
{"fragment": "ZrHCp2Cl", "formula": "ZrC10H11Cl", "abbreviations": {"Cp": "cyclopentadienyl, C5H5"}, "face": "D0₂₃-ZrAl₃(110)", "about": "Part of a network of reactions for the thermal atomic layer deposition of ZrAl3 on itself. The slab was cut from the crystal at rev-vdW-DF2's lattice (a = 4.007, c = 17.296 Å), and is 8.6 Å thick, with its lowest 57% of atoms held and Al outermost. In rev-vdW-DF2 it had the lowest surface energy of 26 endings of 5 low-index faces that aren't polar, each in its smallest cell, at chemical potentials midway between those of the film's equilibria with its two neighbouring solids. In rev-vdW-DF2's tests of this slab with Cl, CO and an adatom, a finer k-mesh than the energies' moved an energy of adsorption by up to 0.03 eV (1.9%), a wider cell (where the site was the same) by 0.01 eV (0.7%), and more held layers by 0.05 eV (3.6%), where the percentages are of those energies' mean size. The film is taken to be this form of the crystal, though it may grow in another, or be amorphous.", "method": "Plane-wave PAW DFT. rev-vdW-DF2 made the structures and vibrations, from starts that learned potentials proposed, and r²SCAN+rVV10, optB88-vdW and RPBE are single points on those structures. optB88-vdW is close kin to rev-vdW-DF2, so their agreement shows little, and RPBE has no dispersion, so it binds large fragments too weakly. A star marks what is adsorbed. Each fragment is alone in its cell on a clean face, where a film that grows is crowded and rough. Energies are electronic, with no zero-point energy unless they say so. The slab is Al110Zr30, with its lowest 80 atoms held, in a cell of 2.45 nm² by 27.5 Å, with a dipole correction. Its k-mesh is 2×2 shifted for structures and 2×2 shifted for energies, which are extrapolated from a Gaussian smearing of 0.2 eV. Each energy had a search for lower electronic states. rev-vdW-DF2's also tested for a magnet, and the other methods have spin only where it found one. Free molecules and solids were relaxed in rev-vdW-DF2 too, in cells and meshes of their own, and each method has one cutoff for them and the slab. Atoms count as bonded within 1.22 times the sum of their covalent radii plus 0.1 Å, and hollows of different stacking aren't told apart. Wavenumbers are with the slab held still, so by the reduced mass the stretch of a bond to one of its atoms is too low, by up to about half where that atom is much the lighter.", "search": "The learned potential PET-MAD relaxed 112 starts, which were made by docking it at random sites. It then tried 96 changes to the lowest. Another learned potential relaxed 144 more starts. DFT relaxed 4 of the proposed structures.", "known_errors": ["Against 9 binding energies of H, O and small molecules on Ru, Rh and Ir, derived from measurements, the mean absolute error was 0.33 eV (29% of the mean size) in rev-vdW-DF2, 0.49 (43%) in r²SCAN+rVV10, 0.33 (29%) in optB88-vdW and 0.29 (25%) in RPBE. In rev-vdW-DF2, all of them were too strong. RPBE's error is mostly that of NH₃ and two alkanes, which it binds too weakly or not at all. In rev-vdW-DF2, 7 differences between them of over 0.2 eV (0.61 on average) were 25% off, and 100% had the right sign. So rev-vdW-DF2 missed our pass mark (0.2 eV and 25%, with differences under 50% off and 85% right in sign). Trends between faces are barely tested. No measured case had a halogen, a precursor or a large ligand, or was on Mo or a compound.", "In all 26 whole reactions that were checked against tabulated enthalpies (of metal halides, carbonyls and RuO₄), all four methods put the way from the gaseous precursor to the film too far uphill, by a mean 1.6 to 1.9 eV a molecule (47% to 57% of the mean size). Their spread doesn't show this error, and how it's shared among the steps is unknown.", "A random 75 early fragments were searched again, about three times as hard and from another seed. In rev-vdW-DF2 that found a state over 0.1 eV lower (3% of a mean formation energy) in 6 of them, by at most 0.8 eV. The larger ones among them had had about 50 to 65 starts on PET-MAD, where later ones have 112."], "first_starts_that_became_something_else_on_PET-MAD": {"ZrHCpCl* + (Cp)*": 2}, "formation_energy_eV": {"reaction": "Zr(solid) + 10 CH4(g) + HCl(g) → ZrHCp2Cl* + 15 H2(g)", "rev-vdW-DF2": 6.36, "r²SCAN+rVV10": 7.44, "optB88-vdW": 6.1, "RPBE": 9.09, "range": "2.99 eV, 41% of their mean size (1.34 eV without RPBE)", "signs": "agree"}, "in_rev-vdW-DF2": {"bonded": "Zr to 2 Al; Cl to 1 Al; H to 1 Al", "bonds_to_the_slab_Å": {"Zr1–Al(s)": [3.11, 3.4], "Cl22–Al(s)": [2.42], "H23–Al(s)": [1.74]}, "own_bonds_Å": {"Zr1–C2": 2.5, "Zr1–C4": 2.49, "C2–C4": 1.43, "Zr1–C6": 2.5, "C4–C6": 1.42, "Zr1–C8": 2.5, "C6–C8": 1.43, "Zr1–C10": 2.53, "C2–C10": 1.42, "C8–C10": 1.42, "Zr1–C12": 2.5, "Zr1–C14": 2.51, "C12–C14": 1.42, "Zr1–C16": 2.51, "C14–C16": 1.43, "Zr1–C18": 2.53, "C16–C18": 1.42, "Zr1–C20": 2.5, "C12–C20": 1.42, "C18–C20": 1.42, "Zr1–Cl22": 2.58, "Zr1–H23": 1.89}, "bader_charge_e": -0.59, "bader_charges_e": {"Zr1": 1.84, "C2": -0.16, "C4": -0.15, "C6": -0.13, "C8": -0.17, "C10": -0.12, "C12": -0.14, "C14": -0.14, "C16": -0.17, "C18": -0.13, "C20": -0.15, "Cl22": -0.81}, "work_function_eV": {"clean": 4.21, "with_it": 3.67}, "largest_move_of_a_slab_atom_Å": 0.21, "wavenumbers_cm-1": "24 34 41 47 54 68 74 119 137 149 172 238 266 271 293 322 332 344 589 597 602 608 665 774 783 793 800 808 811 829 830 831 835 885 890 894 906 998 1003 1006 1007 1046 1049 1051 1057 1065 1118 1121 1246 1247 1348 1354 1362 1365 1421 1423 1425 1427 1591 3093 3100 3112 3125 3132 3135 3144 3147 3154 3156", "structure_Å": "Zr1 0.00 0.00 3.07; C2 -0.64 -1.55 4.93; H3 -0.13 -1.47 5.89; C4 -1.82 -0.85 4.54; H5 -2.37 -0.15 5.16; C6 -2.16 -1.25 3.23; H7 -3.01 -0.92 2.64; C8 -1.18 -2.19 2.79; H9 -1.15 -2.69 1.82; C10 -0.26 -2.39 3.85; H11 0.61 -3.04 3.83; C12 0.41 1.53 5.01; H13 0.33 1.13 6.02; C14 1.59 1.56 4.22; H15 2.56 1.17 4.51; C16 1.27 2.16 2.97; H17 1.95 2.31 2.14; C18 -0.10 2.52 3.00; H19 -0.65 3.01 2.19; C20 -0.64 2.11 4.25; H21 -1.67 2.25 4.57; Cl22 2.30 -1.05 2.51; H23 -1.30 0.62 1.84; Al(s) 1.55 -0.98 0.20; Al(s) -0.94 0.51 0.15"}, "doubts": ["Some of these results are doubtful; see the notes after them."], "notes_on_the_results": {"doubts": ["In DFT 1 of its 4 starts didn't stay whole, and the lowest of those became ZrHCpCl* + (Cp)*, so this minimum may be a high and short-lived one, whose energy is no guide to how strongly the face binds it."]}, "run_times": ["a search for a fragment's poses with the learned potential PET-MAD (163 atoms): 1,819 s on 16 vCPUs (Intel Xeon).", "relaxations with a learned potential, and not DFT (163 atoms): 42 s on one shared H100.", "rev-vdW-DF2 relaxation of a slab, 5 runs (140 to 163 atoms): 65 to 1,886 s each on 16 vCPUs (AMD EPYC, Intel Xeon).", "rev-vdW-DF2 single point on a slab, with a search for lower electronic states, 3 runs (140 to 163 atoms): 54 to 1,000 s each on 16 vCPUs (AMD EPYC, Intel Xeon).", "r²SCAN+rVV10 single point on a slab, with a search for lower electronic states, 2 runs (140 to 163 atoms): 249 to 318 s each on 16 vCPUs (Intel Xeon).", "optB88-vdW single point on a slab, with a search for lower electronic states, 2 runs (140 to 163 atoms): 87 to 88 s each on 16 vCPUs (AMD EPYC, Intel Xeon).", "RPBE single point on a slab, with a search for lower electronic states, 2 runs (140 to 163 atoms): 33 to 54 s each on 16 vCPUs (AMD EPYC).", "rev-vdW-DF2 force constants of an adsorbate by finite differences in the DFT code, 4 runs (163 atoms): 866 to 2,715 s each on 16 vCPUs (AMD EPYC, Intel Xeon)."]}